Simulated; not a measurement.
{"formula": "Na2SeI6", "space_group": "R-3", "property": "effective masses", "method": {"name": "r²SCAN+rVV10 without spin–orbit coupling or phonons, as the bare bands' conductivity masses, averaged over each edge's carriers at 300 K", "program": "The DFT code and BoltzTraP2 26.3.1", "known_error": "In our tests against HSE06 with spin–orbit coupling, r²SCAN's mean masses were 8% off for the electrons of 12 semiconductors and 13% off for the holes of nine, which were mostly too light."}, "notes": ["A carrier's mass is the harmonic mean over directions.", "The distance to the next band is the least at one k-point, among the states within 0.1 eV of the edge.", "Spin–orbit coupling on its heavy atoms can change the masses markedly.", "Coordinates of k are in the reciprocal axes of the conventional cell.", "The remaining notes are on the crystal's structure and ground state.", "The gap of a halide in r²SCAN+rVV10 is typically 25 to 35% too narrow, by our tests.", "With spin–orbit coupling a gap in r²SCAN+rVV10 is usually too narrow, so it needn't be nearer the real one than the gap without."], "caution": "Some of these results are doubtful; see the notes after them.", "structure": {"cell": {"a": 7.593, "c": 19.525}, "sites": [["Na", "6c", 0, 0, 0.3184], ["Se", "3a", 0, 0, 0], ["I", "18f", 0.0316, 0.3157, 0.0861]], "relaxed_in": "r²SCAN+rVV10", "starting_structure": "a calculated one, made by putting other elements into a structure from the Materials Project or the Crystallography Open Database and relaxing it with the learned potential PET-OMat"}, "values": {"electron_mass_mₑ": 1.6, "electron_masses_by_direction_mₑ": {"in the ab plane": 2.8, "along c": 0.9}, "electron_density_of_states_mass_mₑ": 5.6, "effective_density_of_conduction_states_at_300_K_per_cm3": 3.3e+20, "conduction_bottom_at": "zone-boundary point k = (0.5, 0, 0.5)", "distance_to_the_next_conduction_band_eV": 0.0, "hole_mass_mₑ": 2.3, "hole_masses_by_direction_mₑ": {"in the ab plane": 2.7, "along c": 1.7}, "hole_density_of_states_mass_mₑ": 9.5, "effective_density_of_valence_states_at_300_K_per_cm3": 7.3e+20, "valence_top_at": "near k = (0.15, 0.17, 0.04)", "distance_to_the_next_valence_band_eV": 0.0}, "ground_state": {"method": "r²SCAN+rVV10", "program": "dft", "energy_above_hull_meV_per_atom": 40, "magnetic_order": "none"}, "notes_on_the_results": {"notes": ["The valence band comes within 0.02 eV of its top at a point near k = (0, 0, 0.6) too.", "With spin–orbit coupling the conduction bottom is at Γ, so the electrons' masses may differ from these."]}, "run_times": {"this_property": ["r²SCAN+rVV10 single point with band energies, 3 runs (9 atoms, 3×3×3 k-mesh): from 8 s (bands at 2 k-points) to 24 s (bands at 44 k-points) on 4 vCPUs (Intel Xeon), summing to 52 s.", "r²SCAN+rVV10 single point with band energies, 4 runs (9 atoms, 3×3×3 k-mesh): from 9 s (bands at 271 k-points) to 26 s (bands at 320 k-points) on 16 vCPUs, summing to 74 s.", "BoltzTraP2, band interpolation and Boltzmann transport (9 atoms, 10 bands, 569 irreducible k-points): 31 s on 4 vCPUs (Intel Xeon).", "Together these used 25 vCPU-minutes."]}}